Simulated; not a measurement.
{"formula": "MoNi4Pd2", "space_group": "P1", "property": "relaxed structure and formation energy", "method": {"name": "r²SCAN", "program": "dft", "known_error": "On magnetic metals in our tests, it missed measured formation enthalpies by 0.08 eV per atom and volumes by 2% on average. Its competing phases and elements may have used any of our builds. Put on one zero, their energies agreed within 0.13 meV per atom in nine of ten, but about one magnetic run in fifty ended in another state."}, "notes": ["A learned potential took the relaxation's first steps, and DFT finished it. No distortion of lower symmetry was looked for, except any that an order of spins or orbitals brings, so the crystal may be unstable against one.", "The hull is built from a list of measured and predicted phases of these elements, in the same method. Most of those were relaxed by a learned potential and then loosely by DFT, which in a few left the potential's cell as it was.", "In our tests the cohesive energies of 22 transition metals missed by 0.4 eV per atom on average, and a compound carries its elements' errors in proportion.", "The states at the Fermi level are averaged over about 0.1 eV.", "A label such as Mo1 counts that element's sites, in the structure's order.", "The formation energy is relative to bcc Mo, ferromagnetic fcc Ni and fcc Pd (ferromagnetic in r²SCAN, unlike the real metal; the moments lower that metal by about 10 meV per Pd atom).", "Our list of phases has no other structure of this formula, so none was compared."], "caution": "Some of these results are doubtful; see the notes after them.", "structure": {"cell": {"a": 5.221, "b": 5.797, "c": 6.859, "alpha": 114.87, "beta": 100.64, "gamma": 102.91}, "sites": [["Mo", "1a", 0, 0, 0], ["Mo", "1a", 0.3501, 0.8654, 0.5685], ["Ni", "1a", 0.1346, 0.1138, 0.4103], ["Ni", "1a", 0.2048, 0.7072, 0.1308], ["Ni", "1a", 0.2831, 0.2691, 0.8504], ["Ni", "1a", 0.4966, 0.9882, 0.983], ["Ni", "1a", 0.7238, 0.6946, 0.1267], ["Ni", "1a", 0.7844, 0.2639, 0.8593], ["Ni", "1a", 0.8765, 0.8669, 0.5753], ["Ni", "1a", 0.9325, 0.4317, 0.2697], ["Pd", "1a", 0.0714, 0.5553, 0.7035], ["Pd", "1a", 0.435, 0.4312, 0.2761], ["Pd", "1a", 0.5734, 0.5622, 0.7115], ["Pd", "1a", 0.6442, 0.1116, 0.4058]], "relaxed_in": "r²SCAN", "before_relaxation": {"source": "a calculated one from the Alexandria database", "space_group": "P1", "cell": {"a": 5.28, "b": 5.849, "c": 6.93, "alpha": 114.76, "beta": 100.77, "gamma": 102.97}, "sites": [["Mo", "1a", 0, 0, 0], ["Mo", "1a", 0.351, 0.8644, 0.5661], ["Ni", "1a", 0.1358, 0.1164, 0.4104], ["Ni", "1a", 0.2067, 0.7096, 0.1317], ["Ni", "1a", 0.2849, 0.27, 0.8491], ["Ni", "1a", 0.4977, 0.9895, 0.9832], ["Ni", "1a", 0.7259, 0.7, 0.1263], ["Ni", "1a", 0.7846, 0.2635, 0.857], ["Ni", "1a", 0.8773, 0.8669, 0.5744], ["Ni", "1a", 0.9338, 0.4306, 0.2692], ["Pd", "1a", 0.0721, 0.558, 0.7042], ["Pd", "1a", 0.4367, 0.4318, 0.2741], ["Pd", "1a", 0.5733, 0.5637, 0.7101], ["Pd", "1a", 0.6456, 0.1145, 0.4066]]}}, "values": {"formation_energy_eV_per_atom": 0.034, "energy_above_hull_meV_per_atom": 87, "cohesive_energy_eV_per_atom": 4.6, "band_gap_eV": 0.0, "states_at_fermi_level_per_eV_per_atom": 0.94, "unenhanced_sommerfeld_coefficient_mJ_per_K2_per_mol_of_atoms": 2.22, "density_g_per_cm3": 10.36, "volume_Å3_per_atom": 12.44, "magnetic_order": "ferromagnetic", "kind_of_order_is_decided_in_this_method": false, "net_moment_μB_per_formula_unit": 1.01, "dimensions_of_bonding": 3, "is_polar": true, "nearest_neighbours_Å": {"Ni–Ni": 2.45, "Mo–Ni": 2.47, "Ni–Pd": 2.53}, "neighbours": {"Mo1": "9 Ni at 2.48 to 2.63 Å and 3 Pd (1 at 2.62, 1 at 2.63 and 1 at 2.69 Å) [cuboctahedron]", "Mo2": "8 Ni at 2.47 to 2.74 Å and 4 Pd at 2.58 to 2.71 Å [cuboctahedron]", "Ni1": "2 Mo at 2.47 and 2.52 Å, 5 Ni at 2.49 to 2.73 Å and 5 Pd at 2.55 to 2.71 Å [cuboctahedron]", "Ni2 and Ni3": "7 Ni at 2.47 to 2.73 Å, 2 Mo at 2.48 to 2.64 Å and 3 Pd at 2.56 to 2.61 Å [cuboctahedron]", "Ni4": "5 Ni at 2.46 to 2.67 Å, 3 Mo (1 at 2.53, 1 at 2.59 and 1 at 2.63 Å) and 4 Pd at 2.56 to 2.65 Å [cuboctahedron]", "Ni5": "8 Ni at 2.47 to 2.73 Å, 3 Pd (1 at 2.53, 1 at 2.55 and 1 at 2.56 Å) and 1 Mo at 2.57 Å [cuboctahedron]", "Ni6": "7 Ni at 2.45 to 2.61 Å, 2 Mo at 2.48 and 2.56 Å and 3 Pd (1 at 2.67, 1 at 2.69 and 1 at 2.75 Å) [cuboctahedron]", "Ni7": "5 Ni at 2.47 to 2.69 Å, 3 Mo (1 at 2.48, 1 at 2.59 and 1 at 2.74 Å) and 4 Pd (1 at 2.54, 1 at 2.63 and 2 at 2.68 Å) [cuboctahedron]", "Ni8": "6 Ni at 2.45 to 2.73 Å, 2 Mo at 2.56 and 2.62 Å and 4 Pd at 2.61 to 2.70 Å [cuboctahedron]", "Pd1": "7 Ni at 2.58 to 2.69 Å, 3 Pd (1 at 2.60, 1 at 2.62 and 1 at 2.66 Å) and 2 Mo at 2.63 and 2.69 Å [cuboctahedron]", "Pd2": "8 Ni at 2.55 to 2.71 Å, 2 Mo at 2.62 and 2.67 Å and 2 Pd at 2.66 and 2.71 Å [cuboctahedron]", "Pd3": "6 Ni at 2.53 to 2.71 Å, 4 Pd at 2.60 to 2.73 Å and 2 Mo at 2.63 and 2.71 Å [cuboctahedron]", "Pd4": "8 Ni at 2.54 to 2.75 Å, 1 Mo at 2.58 Å and 3 Pd (1 at 2.66, 1 at 2.71 and 1 at 2.73 Å) [cuboctahedron]"}, "shortest_distances_of_other_pairs_Å": {"Mo–Mo": 3.66}, "lowest_mixture_of_other_formulas": [{"formula": "MoNi3", "space_group": "Pmmn", "share_of_atoms": 0.429, "formation_energy_eV_per_atom": -0.054, "structure_is_from": "the Materials Project"}, {"formula": "MoPd8", "space_group": "I4/mmm", "share_of_atoms": 0.321, "formation_energy_eV_per_atom": -0.092, "structure_is_from": "Alexandria"}, {"formula": "Ni", "share_of_atoms": 0.25}], "energy_above_that_mixture_meV_per_atom": 87}, "notes_on_the_results": {"notes": ["The magnetic order is undecided, since the lowest states are too close to rank with confidence. DFT often gives a metal weak moments that the real one lacks, so this one's may not be real."]}, "run_times": {"relaxation_and_ground_state": ["The learned potential PET-OMat, first guess at the structure, which DFT may not use (14 atoms): 8 s on 4 vCPUs (AMD EPYC).", "r²SCAN single point (14 atoms, 60 k-points, spin-polarised): 97 s on 4 vCPUs (Intel Xeon).", "r²SCAN single point, 37 runs: from 24 s (14 atoms, 280 k-points, spin-polarised, light settings) to 6.5 min (28 atoms, 144 k-points, spin-polarised, light settings) on 16 vCPUs, summing to 1.7 h.", "r²SCAN relaxation, 3 runs (spin-polarised): from 53 s (14 atoms, 240 k-points, 5 steps) to 8.3 min (28 atoms, 320 k-points, 3 steps) on 16 vCPUs, summing to 16 min.", "r²SCAN single point, 2 runs (14 atoms, 280 k-points, spin-polarised, light settings): 3.2 to 11 min each on 32 vCPUs.", "r²SCAN single point (14 atoms, 280 k-points, spin-polarised, light settings): 9.0 min on 16 vCPUs (Intel Xeon).", "r²SCAN single point with band energies, 2 runs (14 atoms, 640 k-points, bands at 347 k-points, spin-polarised): 2.6 to 4.3 min each on 16 vCPUs.", "Together these used 43 vCPU-hours."]}}